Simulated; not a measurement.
{"formula": "Sr3IrAg", "space_group": "C2/m", "property": "a calculation that gave no result", "of": {"calculation": "the spins' linear response", "settings": {"transition": "Curie", "functional": "r2SCAN"}}, "method": {"name": "the spins' linear response, for the crystal as relaxed in r²SCAN", "program": "dft"}, "notes": ["The remaining notes are on the crystal's structure and ground state.", "r²SCAN can give a metal moments that are too large, or that the real one lacks, and can choose the wrong order."], "caution": "The crystal's structure or ground state is in some doubt; see the notes after the results.", "structure": {"cell": {"a": 17.296, "b": 4.481, "c": 8.974, "beta": 90.53}, "sites": [["Sr", "4i", 0.067, 0, 0.1895], ["Sr", "4i", 0.2335, 0, 0.8046], ["Sr", "4i", 0.3963, 0, 0.4358], ["Ir", "4i", 0.2289, 0, 0.4638], ["Ag", "4i", 0.4221, 0, 0.0713]], "relaxed_in": "r²SCAN", "starting_structure": "a calculated one from the Alexandria database"}, "ground_state": {"method": "r²SCAN", "program": "dft", "energy_above_hull_meV_per_atom": 57, "magnetic_order": "ferromagnetic", "kind_of_order_is_decided_in_this_method": false}, "notes_on_the_results": {"notes": ["The calculation in r²SCAN gave no ordering temperature. The response couldn't be completed, as happens where a moment dies on the finer mesh or the state is unstable, so there are no values.", "The remaining notes are on the crystal's structure and ground state.", "The magnetic order is undecided, since the lowest states are too close to rank with confidence."]}, "run_times": {"this_calculation": ["r²SCAN single point (10 atoms, 48 k-points, spin-polarised, light settings): 39 s on 4 vCPUs (AMD EPYC).", "r²SCAN single point with exchange couplings, stopped by an error (10 atoms, 270 k-points, spin-polarised): 5.1 min on 16 vCPUs (AMD EPYC).", "Together these used 84 vCPU-minutes."]}}